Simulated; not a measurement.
{"formula": "Ba2MnHfSe5", "space_group": "Cmc2_1", "property": "Bader charges", "method": {"name": "r²SCAN+rVV10, with Bader's analysis of the density", "program": "our DFT code", "known_error": "In our tests on over 100 crystals, our DFT code's and VASP's mean charges of an element differed by 0.01 e in the median, and by about 0.3 e at most, in perchlorates, where our DFT code's match a calculation with all the electrons."}, "notes": ["Sites are numbered by element in the order of the structure's list, and are given only where an element's atoms differ by 0.05 e or more.", "A Bader charge is not an oxidation state: in a salt it's usually smaller, and in an alloy it also counts how the atoms share the space.", "Our own script averages the atoms' charges, and gives any maximum of the density on a bond between two like atoms of a non-metal or metalloid to those atoms.", "The values leave out spin–orbit coupling.", "The remaining notes are on the crystal's structure and ground state.", "Without a U, the gap in r²SCAN+rVV10 of a compound with moments on an open d shell can be several times too narrow.", "r²SCAN+rVV10 can choose the wrong magnetic order, or give one to a crystal that really has none."], "structure": {"cell": {"a": 4.145, "b": 18.507, "c": 13.122}, "sites": [["Ba", "4a", 0, 0.1116, 0], ["Ba", "4a", 0, 0.1272, 0.3743], ["Mn", "4a", 0, 0.4386, 0.2429], ["Hf", "4a", 0, 0.2077, 0.6676], ["Se", "4a", 0, 0.0624, 0.6364], ["Se", "4a", 0, 0.2866, 0.0337], ["Se", "4a", 0, 0.3052, 0.3081], ["Se", "4a", 0, 0.3475, 0.6835], ["Se", "4a", 0, 0.5006, 0.4074]], "relaxed_in": "r²SCAN+rVV10", "starting_structure": "a calculated one from the Alexandria database"}, "values": {"mean_charges_e": {"Ba": 1.44, "Mn": 1.07, "Hf": 2.11, "Se": -1.22}, "charges_of_unlike_sites_e": {"Se1": -1.15, "Se2": -1.21, "Se3": -1.23, "Se4": -1.24, "Se5": -1.25}, "mean_basin_volumes_Å3": {"Ba": 26.6, "Mn": 14.7, "Hf": 13.8, "Se": 34.0}}, "ground_state": {"method": "r²SCAN+rVV10", "program": "our DFT code", "energy_above_hull_meV_per_atom": 34, "magnetic_order": "antiferromagnetic"}, "run_times": {"this_property": ["Our DFT code, r²SCAN+rVV10 single point with Bader charges (36 atoms, 40 k-points, spin-polarised): 2.9 min on 16 vCPUs (AMD EPYC)."]}}